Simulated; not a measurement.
{"formula": "TlCuMn2Cl6", "space_group": "C2/c", "property": "electric field gradients and quadrupole couplings", "method": {"name": "r²SCAN+U+rVV10 (U = 1.7 eV on Mn)", "program": "dft", "known_error": "In our tests on 74 crystals, none a known magnet or with a U, 83 quadrupole couplings lay typically 10% from the measured ones, but small ones can be far off, and in four salts with nearly degenerate d orbitals Fe's Mössbauer splittings were mostly 1.6 to 3 times too large."}, "notes": ["The gradients are for atoms at rest. Vzz is the tensor's principal value of largest size. A coupling is the size of eQVzz/h, for the isotope's tabulated quadrupole moment Q (Stone, IAEA, INDC(NDS)-0833, 2021). A site's number counts its element's sites in the structure's order.", "Spin–orbit coupling is left out, which can move the gradients at and beside Tl. In our tests it moved some heavy elements' by next to nothing, and Bi's in Bi₂Se₃ by over half.", "We haven't compared a gradient at Tl with measurement, so the known error doesn't cover it.", "The gradients are those of the magnetic state, whose order, uneven filling of the orbitals or slight distortion can give a site a gradient or an asymmetry that the structure's symmetry forbids. Where it makes a site's atoms differ, the largest is given. An NQR line leaves out the hyperfine field of that order, which would split it.", "The remaining notes are on the crystal's structure and ground state.", "r²SCAN binds monovalent Cu in halides too weakly against divalent Cu and the metal, by 0.3 to 0.5 eV for each Cu atom in our tests against measurement. So it makes the real CuCl, CuBr and CuI unstable, and halides with less Cu too stable.", "In our tests on five chlorides and bromides, the gap in r²SCAN with a U was up to 1.5 eV too narrow.", "With spin–orbit coupling a gap in r²SCAN+U+rVV10 is usually too narrow, so it needn't be nearer the real one than the gap without.", "r²SCAN+U+rVV10 can choose the wrong magnetic order, or give one to a crystal that really has none."], "caution": "Some of these results are doubtful; see the notes after them.", "values": {"sites": {"Tl": {"Vzz_1e21_V_per_m2": -7.36, "asymmetry": 0.84}, "Cu": {"Vzz_1e21_V_per_m2": 2.0, "asymmetry": 0.68, "Vzz_axis": "at 62° to its shortest bond (to Cl)", "isotope": "63Cu", "quadrupole_coupling_size_MHz": 10.6, "highest_NQR_line_MHz": 5.71}, "Mn": {"Vzz_1e21_V_per_m2": 2.32, "asymmetry": 0.42, "isotope": "55Mn", "quadrupole_coupling_size_MHz": 18.5, "highest_NQR_line_MHz": 5.39}, "Cl1": {"Vzz_1e21_V_per_m2": 11.6, "asymmetry": 0.24, "isotope": "35Cl", "quadrupole_coupling_size_MHz": 22.9, "highest_NQR_line_MHz": 11.6}, "Cl2": {"Vzz_1e21_V_per_m2": 8.47, "asymmetry": 0.2, "isotope": "35Cl", "quadrupole_coupling_size_MHz": 16.7, "highest_NQR_line_MHz": 8.43}, "Cl3": {"Vzz_1e21_V_per_m2": -7.54, "asymmetry": 0.94, "isotope": "35Cl", "quadrupole_coupling_size_MHz": 14.9, "highest_NQR_line_MHz": 8.46}}}, "structure": {"cell": {"a": 13.154, "b": 11.91, "c": 7.29, "beta": 111.28}, "sites": [["Tl", "4e", 0, 0.1622, 0.25], ["Cu", "4e", 0, 0.8287, 0.25], ["Mn", "8f", 0.1848, 0.4338, 0.192], ["Cl", "8f", 0.1222, 0.2728, 0.0001], ["Cl", "8f", 0.122, 0.055, 0.6708], ["Cl", "8f", 0.1294, 0.4094, 0.4712]], "relaxed_in": "r²SCAN+U+rVV10 (U = 1.7 eV on Mn)", "starting_structure": "a calculated one from the Alexandria database"}, "ground_state": {"method": "r²SCAN+U+rVV10", "program": "dft", "energy_above_hull_meV_per_atom": 111, "magnetic_order": "antiferromagnetic"}, "notes_on_the_results": {"notes": ["By Löwdin's projections, Cu's d orbitals hold 9.88 electrons, and dxy + dx²−y² − (dxz + dyz)/2 − dz² is 0.00, with z along the axis of Vzz. These counts move charge from anions to cations, so they compare only between sites with like neighbours, and to about 0.03 electron. A positive imbalance makes Vzz more positive, but uneven p orbitals, which aren't counted, often outweigh it.", "Where the asymmetry is near 1, Vzz's sign and axis say little.", "The remaining notes are on the crystal's structure and ground state.", "The crystal's relaxation moved far from the starting structure."]}, "run_times": {"this_property": ["r²SCAN+U+rVV10 single point with electric field gradients (20 atoms, 75 k-points, spin-polarised): 1.7 min on 16 vCPUs (Intel Xeon).", "r²SCAN+U+rVV10 single point (20 atoms, 75 k-points, spin-polarised): 71 s on 16 vCPUs (Intel Xeon).", "Together these used 46 vCPU-minutes."]}}